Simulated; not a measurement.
{"formula": "SrCuIrO6", "space_group": "C2", "property": "refractive index and optical absorption", "method": {"name": "r²SCAN by independent particles, moved to HSE06's gap, without excitons, local fields, phonons or spin–orbit coupling", "program": "dft", "known_error": "We have no test on magnets, and in our tests on 54 other crystals with direct gaps over 1.2 eV, it missed the refractive index measured below the gap by 3% on average."}, "notes": ["Spin–orbit coupling, which is left out, may change the gap and this spectrum.", "The onsets share the error of HSE06's gap. In our one test on a magnet of a 4d or 5d metal HSE06's gap was about 2 eV wider than the measured one, and in 44 magnetic insulators of 3d metals it missed by 0.7 eV on average.", "The remaining notes are on the crystal's structure and ground state.", "r²SCAN binds monovalent Cu in oxides too weakly against divalent Cu and the metal, by about 0.1 eV for each Cu atom in our test against measurement. So it makes Cu₂O unstable against CuO and Cu, though the real one is stable.", "The magnetic orders were compared without spin–orbit coupling, which is strong on Ir, and can change which is lowest.", "r²SCAN can choose the wrong magnetic order, or give one to a crystal that really has none."], "caution": "Some of these results are doubtful; see the notes after them.", "values": {"refractive_index_at_long_wavelengths": 2.72, "electronic_permittivity": 7.4, "refractive_index_at_589_nm": 3.12, "refractive_index_at_589_nm_by_polarisation": {"at 30° from c": 2.77, "at 43° from a": 3.13, "at 27° from b": 3.48}, "birefringence_at_long_wavelengths": 0.495, "birefringence_at_589_nm": 0.709, "abbe_number": null, "onset_of_direct_absorption_at_1_per_μm_eV": 1.72, "onset_above_band_gap_eV": 0.05, "onset_of_direct_absorption_at_10_per_μm_eV": 1.77, "direct_absorption_at_589_nm_per_μm": 15, "efficiency_of_an_ideal_solar_cell_0.5_μm_thick_by_direct_absorption_percent": 27.5}, "structure": {"cell": {"a": 5.431, "b": 8.54, "c": 5.273, "beta": 94.79}, "sites": [["Sr", "2a", 0, 0, 0], ["Cu", "2b", 0, 0.6964, 0.5], ["Ir", "2b", 0, 0.3525, 0.5], ["O", "4c", 0.123, 0.5351, 0.6957], ["O", "4c", 0.158, 0.2349, 0.7426], ["O", "4c", 0.1948, 0.8456, 0.673]], "relaxed_in": "r²SCAN", "starting_structure": "a calculated one from the Alexandria database"}, "ground_state": {"method": "r²SCAN", "program": "dft", "energy_above_hull_meV_per_atom": 83, "magnetic_order": "antiferromagnetic"}, "notes_on_the_results": {"notes": ["Every transition is moved up by 1.14 eV, which makes the least direct gap 1.72 eV, as in HSE06. The band gap in HSE06 is 1.67 eV, and without phonons nothing is absorbed between the two.", "The transition across r²SCAN's least direct gap is weak: its Kane energy 2|p|²/m is 0.06 eV, as a mean over polarisations. No transition at that point up to 3.0 eV higher has a mean Kane energy of 1 eV. But absorption is strong just above that gap, so the transition across the least direct gap doesn't describe the edge.", "The polarisations' onsets lie close together: their spread, from where one reaches 1 per μm to where all do, is 0.04 eV.", "Up to 9 eV, the mean ε₂, smoothed by 0.1 eV, has peaks of 9.4 at 2.8 eV, 7.5 at 4.4 eV, 2.5 at 6.0 eV and 4.5 at 7.8 eV.", "Light of 589 nm lies above the direct gap, so the index there is the real part of a complex one, which we haven't tested and which can change fast with the wavelength. The mean index rises by 0.4408 from 656 to 486 nm, for an Abbe number of 4.8, which doesn't count, since the crystal absorbs at or near those wavelengths.", "Sunlight (AM1.5G) offers 23.4 mA/cm² above the band gap of 1.67 eV, of which a film 500 nm thick on a mirror, with no reflection at its front, absorbs 21.8 by direct transitions. With only the radiative loss of a perfect absorber with that gap, a film's efficiency would be 27.5%. That is as uncertain as the absorption near the edge.", "The shift exceeds the gap that it corrects, so the strength of the absorption near the edge is uncertain. Where that absorption is strong, the index is uncertain too, even at long wavelengths. In a magnet one shift for all transitions is crude, and those within an ion's own shell, which colour many such crystals, are missing. Its magnetic order, with its orbitals, has less symmetry than the given structure, and so adds to any difference between polarisations. Domains, or warmth, would average that part out. If p, d or f levels of Ir form a band edge, spin–orbit coupling mixes them, which can brighten a weak or forbidden transition, though not one that parity forbids.", "HSE06 can hold up moments and open a false gap in a compound of a 4d or 5d metal that is really a metal, as many ruthenates and molybdates are.", "The remaining notes are on the crystal's structure and ground state.", "Without a U, the gap in r²SCAN of a compound with moments on an open d shell can be several times too narrow."]}, "run_times": {"this_property": ["HSE06 single point with band energies (18 atoms, 36 k-points, bands at 9 k-points, spin-polarised): 91 s on 16 vCPUs (AMD EPYC).", "r²SCAN single point with independent-particle optics (18 atoms, 150 k-points, 156 bands, k·p interpolation between the k-points, spin-polarised): 2.1 min on 16 vCPUs (AMD EPYC).", "r²SCAN single point with independent-particle optics (18 atoms, 150 k-points, 1 k-point for the optics, 44 empty bands, spin-polarised): 1.9 min on 16 vCPUs (AMD EPYC).", "Together these used 89 vCPU-minutes."]}}